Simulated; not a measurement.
{"subject": "Diffusion of one Co adatom on Cu(100) with Sb in a quarter of its top layer", "series": ["Adatoms on Cu(100) with Sb in a quarter of its top layer, in which the adatom changes", "Co adatoms on Cu(100), with a solute in a quarter of its top layer, in which the solute changes"], "substrate": "The cell has Cu₇₆Sb₄ and one adatom, in 10.07 × 10.07 Å at 90°, and is 22.6 Å high. It was cut from the fcc crystal (a = 3.561 Å in r²SCAN+rVV10), with close-packed rows along x, and its lowest 32 atoms are held. The added element's arrangement is a chosen model, p(2×2), and wasn't compared with others, such as mixed, clustered or misfitted ones. The clean slab was relaxed in each semilocal method, also from one random shake, which found nothing lower by over 0.02 eV. No other reconstruction was tried, whatever the real face does.", "method": {"r²SCAN+rVV10": "Plane-wave PAW in the DFT code, with a cutoff of 510 eV (the middle of a smooth one), 3 × 3 k-points centred on Γ, Gaussian smearing of 0.15 eV extrapolated to zero, and a dipole correction. Spin is collinear, with a free moment. Each site and saddle is converged to 0.03 eV/Å on DFT's own forces, and each saddle's DFT curvature along its path is negative or nearly zero, unless a doubt says otherwise. Forces had an SCF tolerance of 1e-6 eV an atom, which is looser than the default. Each energy had the default, and the program's search for lower electronic states.", "PBEsol": "Converged in the same way at its own lattice constant (+0.1%), with a cutoff of 420 eV. Its points began at r²SCAN+rVV10's, and it had no search of its own for other sites or paths.", "RPBE": "Converged in the same way at its own lattice constant (+3.2%), with a cutoff of 420 eV. Its points began at r²SCAN+rVV10's, and it had no search of its own for other sites or paths.", "search": "The learned potential PET-OMat-S v1.0.0, corrected to this case's 32 r²SCAN+rVV10 points, proposed the structures. From 9 unlike places it found 1 site and traced 2 paths between sites, and 5 exchanges with one surface atom, of which DFT followed the lowest if it came within about 0.6 eV of the hops. Every energy here is DFT's, but which sites a saddle joins, and the stability of each point in other directions, rest on that corrected potential.", "left_out": "The energies have no zero-point or thermal part, and no spin–orbit coupling. The cell is neutral, and the surface has no defects but those named."}, "known_errors": ["No measurement on a strained, capped, alloyed or partly covered metal was compared. Against 87 measured barriers on flat faces, mostly of metals, r²SCAN+rVV10's median error is 26% (0.08 eV), more often too high than too low, which misses our mark of 20%. Between cases that share an adatom or a substrate and differ by over 0.1 eV, it has the right order in 169 of 186 pairs, with a mean error of 47% of the mean difference. The measurements have errors too, and those of different laboratories sometimes differ severalfold. On the 67 that all three have, the median errors are 25% in r²SCAN+rVV10, 26% in PBEsol and 19% in RPBE.", "Against 26 measured adsorption energies of metal atoms, nearly all on metals, r²SCAN+rVV10's median error is 26% (0.53 eV; always guessing the measured median gives 15%), and it binds too strongly in 21. That misses our mark of 10%.", "A harder search from other starts, begun on another potential, was made for 24 random cases of this sort. It changed none of 31 barriers by over 0.03 eV, and 2 more had a value in only one of the searches. Rearranged structures are only met by chance, and it met one over 0.1 eV below the usual search's lowest in 1 of those cases. In one its lowest site was 1.6 eV (20%) higher.", "In 15 random cases on flat metals, two more layers with a finer k-mesh and more vacuum changed barriers by a mean of 0.01 eV (2% of their mean size) and at most 0.03 eV, and adsorption energies by a mean of 0.04 eV (1% or less of their mean size) and at most 0.14 eV. In 1 case the larger cell gave no barrier. In one more the two cells' lowest sites were unlike structures, 2.8 eV apart.", "In 11 random cases on flat metals, a wider cell changed barriers by a mean of 0.01 eV (3% of their mean size) and at most 0.07 eV, and adsorption energies by a mean of 0.04 eV (1% of their mean size) and at most 0.11 eV. In one more the two cells' lowest sites were unlike structures, 1.1 eV apart."], "meanings": "An adsorption energy is from the clean slab and the free atom, and is negative where the atom binds. A barrier for hopping is the highest saddle on the lowest route that was found from the adatom's lowest site to a copy of it, less that site's energy. A structure counts as rearranged, and not as a site, if an atom of the slab has left its place, or if the adatom lies over 2 Å below where it would touch the slab from above (by covalent radii). In an exchange the adatom takes a surface atom's place, and that atom becomes the adatom. Its barrier also counts from the lowest site.", "doubts": ["Some of these results are doubtful; see the notes after them."], "energies_eV": {"barrier for exchange with a surface atom": {"r²SCAN+rVV10": 0.167, "PBEsol": 0.192, "RPBE": 0.112}, "adsorption energy": {"r²SCAN+rVV10": -2.93, "PBEsol": -3.326, "RPBE": -2.252}, "energy after an exchange, from the adatom's lowest site": {"r²SCAN+rVV10": -1.211}, "adsorption energy in the rearranged structure": {"r²SCAN+rVV10": -4.139}}, "not_found": ["r²SCAN+rVV10 has no barrier for hopping in the easiest direction, as it didn't converge on a saddle at the top of the path."], "agreement_between_methods": ["The adsorption energy spans 1.074 eV among these 3 methods, or 38% of their mean size.", "They agree on the sign of each energy that more than one of them gives."], "routes_in_r²SCAN+rVV10": {"barrier for exchange with a surface atom": "On the corrected potential the Sb atom that is pushed out ends 3.7 Å from where the adatom was."}, "sites_and_saddles_in_r²SCAN+rVV10": {"lowest site": {"place": "0.3 Å from a fourfold hollow", "nearest_neighbours_A": "1 Cu at 2.37, 1 Cu at 2.44, 1 Cu at 2.45, 1 Sb at 2.55", "height_over_the_clean_slab's_outermost_atom_A": 1.11, "most_displaced_atom_of_the_slab": "Sb, by 0.28 Å", "adatom's_Bader_charge_e": 0.2, "adatom's_Hirshfeld_moment_muB": 2.06, "cell's_moment_muB": 2.12, "change_in_the_work_function_eV": -0.28, "atoms_around_the_adatom_A": "Co 0.00 0.00 0.00; Cu -1.08 -1.08 -1.81; Cu 1.48 -0.94 -1.70; Cu -0.95 1.48 -1.70; Sb 1.66 1.67 -0.97; Cu 0.25 0.25 -3.51; Sb 1.52 -3.46 -1.08; Sb -3.46 1.52 -1.08; Cu -1.00 -3.57 -1.73; Cu -3.57 -1.00 -1.73; Cu 0.25 -2.29 -3.50; Cu -2.30 0.25 -3.50"}, "saddle of the exchange": {"energy_over_the_lowest_site_eV": 0.167, "nearest_neighbours_A": "1 Cu at 2.35, 1 Cu at 2.36, 1 Cu at 2.45, 1 Sb at 2.50", "height_over_the_clean_slab's_outermost_atom_A": 0.89, "most_displaced_atom_of_the_slab": "Sb, by 1.23 Å, with its neighbours 2 Cu at 2.50, 1 Co at 2.50, 1 Cu at 2.86 Å", "adatom's_Bader_charge_e": 0.16, "adatom's_Hirshfeld_moment_muB": 2.03, "cell's_moment_muB": 2.11, "change_in_the_work_function_eV": -0.11, "adatom's_rough_share_of_the_motion_along_the_path": 0.41, "atoms_around_the_adatom_A": "Co 0.00 0.00 0.00; Cu 1.19 -1.32 -1.55; Cu -1.31 1.20 -1.54; Cu -1.35 -1.35 -1.54; Sb 1.77 1.77 -0.08; Cu -0.09 -0.08 -3.28; Cu 3.66 0.99 -1.51; Cu 0.99 3.66 -1.51; Cu 2.41 -0.15 -3.30; Cu -0.15 2.42 -3.30; Sb 1.14 -3.84 -0.93; Sb -3.85 1.15 -0.93; Cu -0.11 -2.63 -3.27; Cu -2.64 -0.10 -3.27"}, "end of the exchange": {"energy_over_the_lowest_site_eV": -1.211, "nearest_neighbours_A": "2 Cu at 2.41, 1 Cu at 2.49, 1 Sb at 2.49, 2 Cu at 2.51, 1 Cu at 2.52, 2 Cu at 2.54", "height_over_the_clean_slab's_outermost_atom_A": -0.62, "most_displaced_atom_of_the_slab": "Sb, by 2.04 Å, with its neighbours 1 Co at 2.49, 2 Cu at 2.57, 1 Cu at 2.66 Å", "place": "in the place of the atom that it pushed out", "adatom's_Bader_charge_e": 0.12, "adatom's_Hirshfeld_moment_muB": 1.84, "cell's_moment_muB": 2.03, "change_in_the_work_function_eV": 0.13, "atoms_around_the_adatom_A": "Co 0.00 0.00 0.00; Cu -2.41 0.05 -0.01; Cu 0.05 -2.41 -0.02; Cu -1.21 -1.21 -1.80; Sb 1.15 1.15 1.89; Cu -0.05 2.51 0.07; Cu 2.51 -0.05 0.07; Cu 1.27 1.27 -1.77; Cu 1.31 -1.24 -1.79; Cu -1.24 1.31 -1.79; Cu -2.45 -2.45 -0.03; Cu 2.50 2.50 0.06; Cu 0.03 0.03 -3.56; Cu 2.54 -2.52 -0.03; Cu -2.52 2.54 -0.03"}, "rearranged structure": {"energy_over_the_lowest_site_eV": -1.21, "nearest_neighbours_A": "1 Cu at 2.44, 1 Cu at 2.51, 1 Sb at 2.53, 1 Cu at 2.53, 2 Cu at 2.55, 1 Cu at 2.56, 1 Cu at 2.57, 1 Sb at 2.61", "height_over_the_clean_slab's_outermost_atom_A": -0.55, "most_displaced_atom_of_the_slab": "Sb, by 4.03 Å, with its neighbours 1 Cu at 2.52, 1 Co at 2.53, 1 Cu at 2.58, 1 Cu at 2.63 Å", "adatom's_Bader_charge_e": 0.12, "adatom's_Hirshfeld_moment_muB": 1.79, "cell's_moment_muB": 1.89, "change_in_the_work_function_eV": 0.13, "atoms_around_the_adatom_A": "Co 0.00 0.00 0.00; Cu -0.02 -2.44 -0.08; Cu 0.00 2.50 0.02; Sb -1.38 1.13 1.80; Cu 1.27 -1.21 -1.82; Cu -1.24 1.25 -1.84; Cu -2.55 -0.07 -0.08; Cu 1.27 1.27 -1.82; Cu -1.25 -1.25 -1.86; Sb 2.56 -0.02 0.51; Cu -2.52 -2.51 -0.11; Cu -2.56 2.48 -0.05; Cu 2.53 2.53 -0.10; Cu 2.51 -2.55 -0.09; Cu 0.01 0.00 -3.62"}}, "clean_surface": {"work_function_eV": {"r²SCAN+rVV10": 4.53, "PBEsol": 4.47, "RPBE": 4.25}}, "free_atom": {"moment_muB": {"r²SCAN+rVV10": 3.0, "PBEsol": 3.0, "RPBE": 3.0}}, "notes_on_the_results": {"doubts": ["The search met a structure in which the atom has gone beneath the surface, or displaced or reacted with its atoms, and which is 1.21 eV lower in r²SCAN+rVV10. So any barriers are those of a metastable adatom, and the barrier to that structure, which wasn't calculated, may be lower.", "In r²SCAN+rVV10 a path between sites that is lower than the hop leads down into a rearranged structure, on the corrected potential. It wasn't counted as a hop, so the atom may well sink or react before it hops, and no rates are given."]}, "run_times": ["r²SCAN+rVV10 relaxation of a bulk metal in the DFT code (1 atoms): 8 s on 8 vCPUs (AMD EPYC).", "r²SCAN+rVV10 relaxation of a clean slab (80 atoms): 393 s on 16 vCPUs (AMD EPYC).", "search for sites and paths on the learned potential PET-OMat-S v1.0.0 (81 atoms): 531 s on 8 vCPUs (AMD EPYC).", "r²SCAN+rVV10 single points that steer the search in the DFT code, 8 runs (81 atoms): 332 to 1,501 s each on 16 vCPUs (AMD EPYC, Intel Xeon).", "search for sites and paths on the learned potential PET-OMat-S v1.0.0, corrected to the DFT points so far, 4 runs (81 atoms): 329 to 661 s each on 8 vCPUs (AMD EPYC).", "r²SCAN+rVV10 points that settle a minimum, and its search for lower states, in the DFT code, 3 runs (81 atoms): 694 to 1,051 s each on 16 vCPUs (AMD EPYC, Intel Xeon).", "r²SCAN+rVV10 points that settle a saddle, and its search for lower states, in the DFT code, 3 runs (81 atoms): 1,040 to 5,484 s each on 16 vCPUs (Intel Xeon).", "r²SCAN+rVV10 single point of a clean slab, with the search for lower states, in the DFT code (80 atoms): 677 s on 16 vCPUs (Intel Xeon 6975P-C).", "r²SCAN+rVV10 states of a free atom in the DFT code (1 atoms): 152 s on 8 vCPUs (AMD EPYC).", "PBEsol relaxation of a bulk metal in the DFT code (1 atoms): 7 s on 8 vCPUs (AMD EPYC).", "PBEsol relaxation of a clean slab, 2 runs (80 atoms): 26 to 384 s each on 16 vCPUs (AMD EPYC).", "PBEsol single point of a clean slab, with the search for lower states, in the DFT code (80 atoms): 380 s on 16 vCPUs (Intel Xeon).", "PBEsol states of a free atom in the DFT code (1 atoms): 26 s on 8 vCPUs (AMD EPYC).", "PBEsol points that settle a minimum, and its search for lower states, in the DFT code (81 atoms): 397 s on 16 vCPUs (Intel Xeon).", "PBEsol points that settle a saddle, and its search for lower states, in the DFT code (81 atoms): 691 s on 16 vCPUs (Intel Xeon).", "RPBE relaxation of a bulk metal in the DFT code (1 atoms): 6 s on 8 vCPUs (AMD EPYC).", "RPBE relaxation of a clean slab, 2 runs (80 atoms): 33 to 422 s each on 16 vCPUs (AMD EPYC).", "RPBE single point of a clean slab, with the search for lower states, in the DFT code (80 atoms): 448 s on 16 vCPUs (AMD EPYC).", "RPBE states of a free atom in the DFT code (1 atoms): 30 s on 8 vCPUs (AMD EPYC).", "RPBE points that settle a minimum, and its search for lower states, in the DFT code (81 atoms): 606 s on 16 vCPUs (Intel Xeon).", "RPBE points that settle a saddle, and its search for lower states, in the DFT code (81 atoms): 1,274 s on 16 vCPUs (Intel Xeon)."]}